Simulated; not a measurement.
{"formula": "Rb2PtCl6", "space_group": "Fm-3m", "property": "point defect", "of": {"defect": "interstitial Pt"}, "method": {"name": "HSE06 supercell at one k-point, with the atoms held where r²SCAN+rVV10 left them after a search in PBEsol, and corrected for its size", "program": "VASP 6.6.1, with our DFT code for the band gap and the permittivities, and pydefect 0.10.1 for the correction"}, "notes": ["Charges from +4 to −2 were calculated, in a supercell of 54 atoms whose images lie 12.0 Å apart. There, at one mean-value k-point, away from Γ, VASP relaxed 17 defect structures with PBEsol, and then, with r²SCAN+rVV10, the best at each charge that the defect held. A relaxation stops, often at its first step in the second functional, once it is predicted to gain under 4 meV more in the first or 8 meV in the second, and that gain is counted. One that runs out of steps may have up to 50 meV left. The size correction (after Kumagai and Oba) uses a static permittivity of 5.4.", "Each charge's spin was chosen at a k-point that splits degenerate levels, and in PBEsol unless another came close there, so a higher one may be the true one. Only its likeliest places were calculated, so a lower one may have been missed. Only the nearest neighbours are listed, so longer bonds may be left out.", "In such a compound of Pt, HSE06's gap may be too wide as well as too narrow, and the levels' depths err with it.", "The remaining notes are on the crystal's structure and ground state.", "In our tests on compounds of Rh, Ir, Pd, Pt or Au with oxygen or a halogen, the gap in r²SCAN+rVV10 was typically 30 to 50% narrower than HSE06's, which may itself be too wide.", "With spin–orbit coupling a gap in r²SCAN+rVV10 is usually too narrow, so it needn't be nearer the real one than the gap without."], "structure": {"cell": {"a": 9.824}, "sites": [["Rb", "8c", 0.25, 0.25, 0.25], ["Pt", "4a", 0, 0, 0], ["Cl", "24e", 0.2374, 0, 0]], "relaxed_in": "r²SCAN+rVV10", "starting_structure": "a measured one from the Crystallography Open Database"}, "values": {"host_band_gap_eV": 3.15, "stable_charges": [2, 1, 0, -1, -2], "transition_levels": [{"charges": "+2/+1", "above_valence_band_eV": 1.7, "below_conduction_band_eV": 1.45}, {"charges": "+1/0", "above_valence_band_eV": 2.37, "below_conduction_band_eV": 0.79}, {"charges": "0/-1", "above_valence_band_eV": 2.62, "below_conduction_band_eV": 0.53}, {"charges": "-1/-2", "above_valence_band_eV": 2.94, "below_conduction_band_eV": 0.22}]}, "ground_state": {"method": "r²SCAN+rVV10", "program": "our DFT code", "energy_above_hull_meV_per_atom": 0, "magnetic_order": "none"}, "notes_on_the_results": {"notes": ["VASP then ran HSE06 on seven of the defect's structures and on the perfect cell, with the atoms held. Those are the states that were stable in r²SCAN or might become so, with any other spin that lay lowest in PBEsol but that neither of the two could hold, and the hybrid hasn't tested any other charge. The valence-band top is the perfect cell's highest level, moved by r²SCAN's step from its k-point to the true top, and the gap of 3.2 eV is HSE06's by our DFT code. These values leave out spin–orbit coupling, which narrows the ground state's gap by 0.14 eV.", "As the Fermi level rises through the gap, the defect's charge goes from +2 to +1, then 0, then −1, then −2. (+2/+1) lies 1.70 eV above the valence-band top and 1.45 eV below the conduction-band bottom. (+1/0) lies 2.37 eV above the valence-band top and 0.79 eV below the conduction-band bottom. (0/−1) lies 2.62 eV above the valence-band top and 0.53 eV below the conduction-band bottom. (−1/−2) lies 2.94 eV above the valence-band top and 0.22 eV below the conduction-band bottom.", "Counting from the valence-band top, the study from r²SCAN+rVV10's energies, in the same gap, has (+4/+2) at 0.16 eV; (+2/+1) at 1.45 eV; (+1/0) at 1.71 eV; (0/−1) at 2.40 eV; (−1/−2) at 2.73 eV.", "At a charge of +2, it has 4 Cl at 2.31 Å, and 2 Rb atoms have moved 0.7 Å away from it. At a charge of +1, with one unpaired electron and 64% of the atoms' spin on two Pt, it has 4 Cl at 2.30 Å, and 2 Rb atoms have moved 0.7 Å away from it. At a charge of 0, it has 6 Cl at 2.48 Å. At a charge of −1, with one unpaired electron, it has 6 Cl at 2.47 Å. At a charge of −2, it has 6 Cl at 2.46 Å.", "Where Pt has a partly filled d or f shell, its levels are less sure, since its structures and spins come from semilocal functionals, and a hybrid too can misplace such a shell. That near the conduction-band bottom, and at so high a charge, (−1/−2) may not lie in the gap at all, given the error of the correction for the cell's size. Not every starting structure settled in the search for a distortion that traps an electron at a charge of +4, so a lower state at a charge of +3 may have been missed."], "on_the_method": {"known_error": "This sort of defect wasn't checked systematically, but donors' levels deeper than 0.1 eV were 0.3 eV from measured ones on average, and anion vacancies' 0.5 eV."}}, "run_times": {"this_property": ["Our DFT code, r²SCAN single point, 2 runs (9 atoms): 5 s (4×4×4 k-mesh) and 9 s (6×6×6 k-mesh) on 4 vCPUs (AMD EPYC).", "Our DFT code, r²SCAN single point with band energies, 2 runs (9 atoms, 4×4×4 k-mesh): 6 s (bands at 3 k-points) and 9 s (bands at 20 k-points) on 4 vCPUs (AMD EPYC).", "Our DFT code, HSE06 single point (9 atoms, 4×4×4 k-mesh): 18 s on 16 vCPUs (AMD EPYC).", "Our DFT code, r²SCAN single point with band energies (9 atoms, 5×5×5 k-mesh, bands at 4 k-points): 9 s on 4 vCPUs (AMD EPYC).", "Our DFT code, r²SCAN DFPT Γ-point phonons, permittivity and Born charges with their ground state (9 atoms, 4×4×4 k-mesh, further k-points of its own for the field's response): 18 s on 16 vCPUs (AMD EPYC).", "pydefect, finite-size charge corrections, 26 runs: 2 to 3 s each on 4 vCPUs, summing to 53 s.", "Its runs, timed or not, include those on the perfect crystal, and the semilocal search for the defect's structures."]}}